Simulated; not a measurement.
{"formula": "TiMnRhSi", "space_group": "F-43m", "property": "relaxed structure and formation energy", "method": {"name": "r²SCAN", "program": "dft", "known_error": "On alloys and other crystals with few anions or none in our tests, it missed measured formation enthalpies by 0.05 eV per atom and volumes by 1.5% on average. Its competing phases and elements may have used one too. Put on one zero, their energies agreed within 0.13 meV per atom in nine of ten, but about one magnetic run in fifty ended in another state."}, "notes": ["A learned potential took the relaxation's first steps, and DFT finished it. No distortion of lower symmetry was looked for, except any that an order of spins or orbitals brings, so the crystal may be unstable against one.", "The hull is built from a list of measured and predicted phases of these elements, in the same method. Most of those were relaxed by a learned potential and then loosely by DFT, which in a few left the potential's cell as it was.", "In our tests the cohesive energies of 22 transition metals missed by 0.4 eV per atom on average, and a compound carries its elements' errors in proportion.", "Our list of phases has no other structure of this formula, so none was compared.", "In an intermetallic compound, boride, carbide or silicide of a transition metal, the gap in r²SCAN can be too wide as well as too narrow."], "caution": "Some of these results are doubtful; see the notes after them.", "structure": {"cell": {"a": 5.856}, "sites": [["Ti", "4a", 0, 0, 0], ["Mn", "4c", 0.25, 0.25, 0.25], ["Rh", "4d", 0.75, 0.75, 0.75], ["Si", "4b", 0.5, 0.5, 0.5]], "relaxed_in": "r²SCAN", "before_relaxation": {"source": "a calculated one from the Open Quantum Materials Database", "space_group": "F-43m", "cell": {"a": 5.885}, "sites": [["Ti", "4a", 0, 0, 0], ["Mn", "4c", 0.25, 0.25, 0.25], ["Rh", "4d", 0.75, 0.75, 0.75], ["Si", "4b", 0.5, 0.5, 0.5]]}}, "values": {"formation_energy_eV_per_atom": -0.72, "energy_above_hull_meV_per_atom": 65, "cohesive_energy_eV_per_atom": 5.23, "band_gap_eV": 0.62, "gap_is_direct": false, "least_direct_gap_eV": 0.8, "density_g_per_cm3": 7.73, "volume_Å3_per_atom": 12.55, "magnetic_order": "none", "dimensions_of_bonding": 3, "is_polar": false, "nearest_neighbours_Å": {"Mn–Si": 2.54, "Rh–Si": 2.54, "Ti–Mn": 2.54}, "neighbours": {"Ti": "4 Mn at 2.54 Å, 4 Rh at 2.54 Å and 6 Si at 2.93 Å", "Mn": "4 Si at 2.54 Å, 4 Ti at 2.54 Å and 6 Rh at 2.93 Å", "Rh": "4 Si at 2.54 Å, 4 Ti at 2.54 Å and 6 Mn at 2.93 Å", "Si": "4 Mn at 2.54 Å, 4 Rh at 2.54 Å and 6 Ti at 2.93 Å"}, "lowest_mixture_of_other_formulas": [{"formula": "TiRhSi", "space_group": "Pnma", "share_of_atoms": 0.562, "formation_energy_eV_per_atom": -1.026, "structure_is_from": "the Materials Project"}, {"formula": "Mn3Rh", "space_group": "Pm-3m", "share_of_atoms": 0.25, "formation_energy_eV_per_atom": -0.331, "structure_is_from": "the Materials Project"}, {"formula": "TiMnSi", "space_group": "P-62m", "share_of_atoms": 0.188, "formation_energy_eV_per_atom": -0.667, "structure_is_by_analogy": true}], "energy_above_that_mixture_meV_per_atom": 65}, "notes_on_the_results": {"notes": ["With a gap as narrow as this crystal's, r²SCAN can put the wrong valley lowest, as it does in Ge.", "The formation energy is relative to ω-Ti (lower in r²SCAN than its usual form), antiferromagnetic δ-Mn (lower in r²SCAN than its usual form), fcc Rh and diamond Si.", "No moments survive from a start with parallel spins.", "The band gap is indirect, from Γ to X. The least direct gap lies at Γ."]}, "run_times": {"relaxation_and_ground_state": ["The learned potential PET-OMat, first guess at the structure, which DFT may not use (4 atoms): 9 s on 4 vCPUs (AMD EPYC).", "r²SCAN single point, 3 runs (4 atoms): from 4 s (9×9×9 k-mesh) to 7 s (6×6×6 k-mesh, spin-polarised) on 4 vCPUs (AMD EPYC), summing to 16 s.", "r²SCAN relaxation (4 atoms, 7×7×7 k-mesh, 5 steps): 6 s on 4 vCPUs (AMD EPYC).", "r²SCAN single point with band energies, 2 runs (4 atoms, 432 k-points): 4 s (bands at 11 k-points) and 6 s (bands at 97 k-points) on 4 vCPUs (AMD EPYC).", "Together these used 2.7 vCPU-minutes."]}}